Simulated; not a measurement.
{"material": "amorphous SiO₂/largely crystalline HfO₂ with an oxide layer of Be, at 3.6×10¹⁴ cations/cm²", "family": "thinner and thicker dipole layers between amorphous silica and largely crystalline hafnia", "design": {"dopant": "Be", "codopant": null, "share": 50, "cations": 4}, "added_cations_1e14_per_cm2": {"Be": 3.63}, "method": "Learned potentials made this structure. NEP89 quenched the two films, and PET-MAD relaxed them, and then, with every mass set to 25 u, melted the middle of the stack at 5000 K, held it at 3200 K for 4.5 ps, cooled it to 1400 K in 9 ps and then to 100 K, and relaxed it. r²SCAN at 500 eV (PAW, Γ point, dipole correction) then relaxed it for up to 12 steps, towards 0.12 eV/Å. Atoms tagged 0 stayed where the potentials put them, and those tagged 2 moved as one body. The undoped stacks' and crystalline oxides' values were calculated beforehand in the DFT code, with the same PAW files. A threshold shift is the vacuum step of a blank, which is the same stack with a layer of HfO₂, less this stack's. The blank's layer has as many cations as this one. What HSE06 adds to the blank is taken from a blank with eight. No cell was tested for whether bonds still join the silica to the hafnia.", "check_against_measurements": "At this dose the method failed its check. With La, Al and Y, mean shifts from the blank were 0.165 V off, where predicting no shift gives 0.166, though the three came out in the measured order. From the stack with no layer, which wasn't the check's zero, they were 0.05 V off. The measured values were interpolated or scaled from other doses, and the other elements and quantities are unchecked at this one. No measured shift was compared for Be.", "limits": "There is no silicon channel, gate metal or fixed charge, and the layer was put at the interface by hand. The potentials have no explicit long-range electrostatics. PET-MAD's energies favour large dipoles more than r²SCAN's do, so it probably exaggerates differences between layers. The slab's free faces can set its gap. The melt's height is fixed by an assumed volume for each oxide, which the added thickness mostly repeats.", "note": "This is one small glass. Its step scatters from glass to glass by 0.6 to 1.2 V, depending on the layer, so only the mean of many is a prediction. A state's shares are as the DFT code divides it among the atoms, and another division would give other shares.", "zero_of_the_shifts": "The blank only adds HfO₂ to HfO₂, which should shift nothing, yet its vacuum step lies 0.21 ± 0.05 V from that of the stack with no layer, for an unknown cause. So the zero of these shifts is unsure by about that much, and those from the blank were mostly more negative than the measured ones.", "threshold_shift_of_all_cells_V": {"mean": 0.007, "standard_error": 0.064, "cells": 128, "mean_from_the_stack_with_no_layer": 0.22}, "r2SCAN": {"vacuum_step_hafnia_less_silica_eV": -2.155, "slab_gap_eV": 4.05, "highest_filled_state_shares": {"O": 0.97, "Si": 0.03, "Hf": 0.0, "Be": 0.0}, "lowest_empty_state_shares": {"O": 0.38, "Si": 0.01, "Hf": 0.61, "Be": 0.0}, "threshold_shift_V": 1.83, "largest_force_left_eV_per_angstrom": 0.095, "dopants": {"Be": {"effective_coordination_number": 2.85, "oxygen_bond_angstrom": 1.532, "share_of_its_oxygens_on_Si": 0.6, "share_of_its_oxygens_on_Hf": 0.6}}, "Si_O_Si_bridges": 39, "oxygens_on_one_Si": 18, "O_O_bonds": 0}, "structure_from_the_learned_potentials": {"cell_angstrom": [10.5, 10.5, 27.0], "elements": "O Si O O O O Si O O O Si O O O Si O O Si O Si O Si O O O Si O Si Si O Si Si O O O O Si O O O O O Si O O O O O Si Si Si Si O O O O O O O O Si O O Si Si Si O O Si O Si O Hf O O O Hf Hf Hf O O O Hf Hf O O O Hf Hf O O Hf O O O O Hf O O Hf Hf Hf O O O O O O Hf O Hf O O O O O Hf O Hf Hf O Hf O Hf O O O O O O Hf O Hf O O O O O Hf Hf O O O O Be Be O O Be Be O O", "tags": "10101111011001011011101010001011110111000010000100101010010000010110110022222221112212211212111112211222112221112121212121212121221122121211121111111111", "positions_angstrom": [[8.2, 2.551, 10.596], [9.276, 6.598, 8.734], [1.45, 10.149, 10.155], [2.996, 5.014, 5.017], [10.213, 4.222, 11.237], [8.73, 8.879, 13.406], [2.839, 4.204, 12.404], [10.497, 10.399, 12.232], [1.563, 6.036, 6.748], [8.681, 6.341, 10.222], [0.11, 0.363, 10.71], [9.256, 2.443, 7.301], [2.486, 1.594, 8.741], [4.005, 2.409, 18.266], [8.118, 1.306, 7.19], [9.128, 0.103, 10.088], [6.986, 5.041, 11.792], [5.619, 5.34, 8.288], [3.865, 0.807, 10.983], [2.869, 0.365, 9.764], [6.585, 0.906, 15.743], [3.418, 9.474, 7.271], [3.302, 3.062, 13.53], [8.483, 7.932, 8.215], [5.337, 0.936, 13.283], [4.455, 5.193, 5.719], [5.246, 6.572, 5.357], [1.819, 4.564, 6.084], [5.609, 0.142, 14.691], [4.248, 5.209, 7.377], [5.157, 7.752, 14.437], [0.787, 3.436, 10.255], [1.626, 4.896, 13.206], [4.226, 5.026, 12.169], [0.328, 7.123, 8.68], [7.048, 7.685, 11.914], [9.524, 10.32, 13.473], [8.824, 3.277, 13.095], [0.644, 3.569, 8.588], [4.739, 2.2, 7.434], [10.146, 8.079, 6.306], [4.772, 8.794, 6.695], [7.932, 6.381, 11.666], [6.522, 4.073, 7.768], [7.016, 1.912, 6.156], [3.622, 9.763, 8.873], [6.17, 6.789, 7.815], [6.552, 0.508, 10.999], [5.922, 2.996, 6.677], [5.887, 7.631, 6.442], [7.809, 1.107, 10.12], [8.675, 8.676, 6.79], [6.224, 9.097, 14.209], [8.685, 10.321, 6.838], [0.471, 1.912, 10.636], [0.257, 4.085, 5.981], [2.465, 3.141, 6.605], [9.1, 6.236, 12.89], [2.119, 8.528, 7.124], [7.323, 1.287, 8.605], [10.026, 3.853, 7.434], [3.101, 0.407, 6.538], [5.366, 3.873, 5.418], [5.522, 4.504, 11.315], [0.922, 7.451, 7.187], [7.92, 3.527, 18.395], [5.437, 2.882, 11.406], [9.201, 5.213, 7.835], [5.275, 1.282, 11.662], [5.33, 5.152, 9.841], [3.167, 1.871, 7.286], [7.318, 8.254, 5.952], [9.634, 2.474, 20.454], [8.279, 9.478, 21.914], [3.028, 5.974, 21.924], [8.278, 5.973, 21.916], [9.646, 5.973, 20.447], [6.977, 4.221, 21.553], [9.646, 9.475, 20.445], [6.828, 6.728, 17.163], [3.923, 8.127, 13.526], [9.972, 3.284, 15.302], [1.732, 7.723, 21.554], [6.983, 7.724, 21.545], [6.825, 9.146, 17.826], [8.22, 0.738, 19.964], [5.829, 2.476, 21.982], [10.211, 4.593, 13.55], [10.174, 4.503, 16.937], [2.97, 4.216, 19.973], [8.313, 0.838, 13.549], [1.724, 0.726, 21.561], [4.235, 9.579, 18.298], [6.135, 6.471, 14.317], [7.806, 4.405, 17.07], [4.569, 7.604, 15.955], [6.209, 5.167, 15.811], [0.576, 2.474, 21.983], [5.499, 4.221, 20.169], [3.16, 0.662, 17.305], [9.916, 7.585, 14.441], [4.394, 5.974, 20.451], [0.25, 4.221, 20.171], [5.838, 5.979, 21.974], [1.181, 7.857, 13.908], [9.458, 2.967, 18.303], [2.983, 7.726, 19.97], [5.498, 0.728, 20.169], [4.382, 2.475, 20.461], [10.014, 5.756, 15.296], [0.107, 10.273, 16.781], [9.553, 6.028, 18.281], [5.84, 9.472, 21.975], [4.265, 10.244, 15.483], [5.509, 7.726, 20.157], [3.129, 2.056, 15.693], [6.977, 0.727, 21.553], [8.936, 1.021, 16.517], [4.394, 9.476, 20.453], [5.136, 7.861, 17.783], [3.02, 2.477, 21.942], [8.45, 7.704, 17.828], [8.221, 4.215, 19.965], [7.563, 0.51, 17.835], [0.587, 5.977, 21.978], [1.989, 9.52, 16.405], [3.028, 9.477, 21.925], [1.28, 1.111, 17.6], [0.25, 0.728, 20.17], [2.969, 0.738, 19.975], [3.374, 4.235, 17.837], [6.749, 3.626, 14.796], [1.725, 4.221, 21.56], [8.27, 2.476, 21.933], [1.569, 4.493, 17.249], [0.261, 7.725, 20.161], [6.854, 2.351, 18.383], [8.234, 7.726, 19.96], [2.51, 9.271, 14.436], [8.196, 2.297, 14.862], [9.345, 9.637, 18.342], [0.586, 9.471, 21.977], [4.339, 4.417, 15.988], [9.556, 8.264, 16.286], [2.807, 1.686, 14.167], [3.732, 3.312, 15.062], [2.381, 0.436, 13.536], [10.491, 10.185, 14.752], [8.906, 3.36, 11.563], [7.256, 8.671, 12.997], [4.388, 5.96, 18.32], [2.264, 3.762, 10.922]]}, "structure_after_r2SCAN": {"cell_angstrom": [10.5, 10.5, 27.0], "elements": "O Si O O O O Si O O O Si O O O Si O O Si O Si O Si O O O Si O Si Si O Si Si O O O O Si O O O O O Si O O O O O Si Si Si Si O O O O O O O O Si O O Si Si Si O O Si O Si O Hf O O O Hf Hf Hf O O O Hf Hf O O O Hf Hf O O Hf O O O O Hf O O Hf Hf Hf O O O O O O Hf O Hf O O O O O Hf O Hf Hf O Hf O Hf O O O O O O Hf O Hf O O O O O Hf Hf O O O O Be Be O O Be Be O O", "tags": "10101111011001011011101010001011110111000010000100101010010000010110110022222221112212211212111112211222112221112121212121212121221122121211121111111111", "positions_angstrom": [[8.248, 2.677, 10.494], [9.276, 6.598, 8.734], [1.484, 10.205, 10.205], [2.996, 5.014, 5.017], [10.25, 4.34, 11.178], [8.627, 9.037, 13.331], [2.831, 4.348, 12.334], [10.424, 10.486, 12.198], [1.563, 6.036, 6.748], [8.654, 6.359, 10.202], [0.156, 0.469, 10.701], [9.256, 2.443, 7.301], [2.486, 1.594, 8.741], [3.832, 2.657, 18.134], [8.118, 1.306, 7.19], [9.2, 0.239, 10.014], [6.96, 5.158, 11.804], [5.619, 5.34, 8.288], [3.924, 0.872, 10.927], [2.9, 0.383, 9.76], [6.494, 1.087, 15.646], [3.418, 9.474, 7.271], [3.269, 3.175, 13.423], [8.483, 7.932, 8.215], [5.287, 1.105, 13.226], [4.455, 5.193, 5.719], [5.246, 6.572, 5.357], [1.819, 4.564, 6.084], [5.538, 0.292, 14.605], [4.248, 5.209, 7.377], [5.035, 7.937, 14.246], [0.825, 3.519, 10.235], [1.62, 5.037, 13.149], [4.231, 5.159, 12.161], [0.328, 7.123, 8.68], [7.008, 7.815, 11.807], [9.406, 10.479, 13.396], [8.828, 3.42, 12.996], [0.644, 3.569, 8.588], [4.739, 2.2, 7.434], [10.146, 8.079, 6.306], [4.772, 8.794, 6.695], [7.884, 6.499, 11.619], [6.522, 4.073, 7.768], [7.016, 1.912, 6.156], [3.622, 9.763, 8.873], [6.17, 6.789, 7.815], [6.628, 0.626, 11.028], [5.922, 2.996, 6.677], [5.887, 7.631, 6.442], [7.862, 1.205, 10.099], [8.675, 8.676, 6.79], [6.144, 9.257, 14.097], [8.685, 10.321, 6.838], [0.558, 2.013, 10.725], [0.257, 4.085, 5.981], [2.465, 3.141, 6.605], [9.066, 6.392, 12.823], [2.119, 8.528, 7.124], [7.323, 1.287, 8.605], [10.026, 3.853, 7.434], [3.101, 0.407, 6.538], [5.366, 3.873, 5.418], [5.516, 4.609, 11.311], [0.922, 7.451, 7.187], [7.747, 3.771, 18.226], [5.448, 2.991, 11.365], [9.201, 5.213, 7.835], [5.305, 1.393, 11.606], [5.317, 5.222, 9.836], [3.167, 1.871, 7.286], [7.318, 8.254, 5.952], [9.426, 2.72, 20.29], [8.071, 9.724, 21.751], [2.821, 6.22, 21.76], [8.071, 6.22, 21.752], [9.439, 6.219, 20.283], [6.77, 4.468, 21.39], [9.439, 9.721, 20.282], [6.637, 6.968, 16.961], [3.858, 8.377, 13.294], [9.879, 3.486, 15.227], [1.524, 7.97, 21.39], [6.776, 7.971, 21.382], [6.639, 9.376, 17.651], [8.013, 0.984, 19.8], [5.621, 2.722, 21.818], [10.196, 4.751, 13.467], [10.053, 4.738, 16.831], [2.763, 4.462, 19.809], [8.208, 1.007, 13.455], [1.516, 0.972, 21.398], [4.056, 9.806, 18.156], [5.999, 6.649, 14.152], [7.664, 4.655, 16.904], [4.352, 7.805, 15.736], [6.084, 5.346, 15.632], [0.369, 2.72, 21.82], [5.292, 4.468, 20.006], [2.976, 0.893, 17.215], [9.854, 7.758, 14.345], [4.187, 6.22, 20.288], [0.043, 4.468, 20.007], [5.631, 6.225, 21.81], [1.139, 8.003, 13.893], [9.28, 3.205, 18.166], [2.775, 7.972, 19.806], [5.291, 0.974, 20.006], [4.174, 2.722, 20.297], [9.958, 5.946, 15.194], [-0.033, 10.471, 16.674], [9.363, 6.264, 18.139], [5.632, 9.719, 21.812], [4.194, 10.411, 15.396], [5.302, 7.972, 19.994], [3.018, 2.221, 15.579], [6.77, 0.973, 21.389], [8.828, 1.254, 16.408], [4.186, 9.722, 20.29], [4.946, 8.107, 17.569], [2.812, 2.723, 21.778], [8.254, 7.932, 17.665], [8.014, 4.461, 19.801], [7.403, 0.74, 17.663], [0.38, 6.224, 21.814], [1.865, 9.74, 16.321], [2.82, 9.723, 21.762], [1.1, 1.355, 17.469], [0.043, 0.975, 20.007], [2.762, 0.984, 19.811], [3.238, 4.488, 17.681], [6.665, 3.813, 14.638], [1.518, 4.467, 21.396], [8.063, 2.722, 21.769], [1.448, 4.757, 17.096], [0.053, 7.971, 19.997], [6.685, 2.595, 18.195], [8.026, 7.972, 19.796], [2.467, 9.43, 14.364], [8.125, 2.496, 14.736], [9.148, 9.856, 18.195], [0.379, 9.718, 21.813], [4.235, 4.583, 15.845], [9.429, 8.442, 16.172], [2.743, 1.821, 14.058], [3.646, 3.456, 14.95], [2.28, 0.576, 13.451], [10.365, 10.376, 14.675], [8.943, 3.484, 11.471], [7.177, 8.831, 12.868], [4.213, 6.218, 18.158], [2.303, 3.911, 10.846]]}, "run_times": ["melt and quench of 2 cells with the learned potential PET-MAD, 64 runs (152 atoms): 2,042 to 4,110 s each on 4 vCPUs (AMD EPYC, Intel Xeon).", "r²SCAN relaxation, 128 runs (152 atoms): 95 to 919 s each on 16 vCPUs (AMD EPYC, Intel Xeon).", "HSE06 single point, 4 runs (152 atoms): 384 to 696 s each on 16 vCPUs (AMD EPYC, Intel Xeon)."]}